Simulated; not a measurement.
{"material": "Ti₅Si₃ on AlGaSb₂(110)", "family": "semiconductors under one contact", "design": {"semiconductor": "AlGaSb2", "face": "(110)", "contact": "Ti5Si3"}, "name": "Ti₅Si₃ on AlGaSb₂(110)", "semiconductor": "AlGaSb2", "semiconductor_face": "(110)", "contact": "Ti5Si3", "contact_structure": "Mn₅Si₃ type", "contact_space_group": "P6_3/mcm", "spin": "none, so any magnetic order is left out", "terminating_element": null, "segregated_element": null, "method": "Periodic cells of alternating semiconductor and contact, each with two interfaces and its own orientation of the contact, which takes the strain. The learned potential PET-MAD chose each cell's endings and arrangement. Our DFT code then relaxed all but the semiconductor's middle in r²SCAN (PAW, 480 eV). A barrier joins r²SCAN's Fermi level to the bulk's HSE06 band edges through the electrostatic potential in that middle, with spin–orbit coupling in the valence edge. It and the interface energy are means of the cell's two interfaces. The interface energy is against the bulk semiconductor and the strained contact, whose strain energy is the learned potential's, at the chemical potentials given, which are in the middle of any range that is left free, and against the pure element for any added atoms. That with no reservoir has each cell at the potentials that favour it least, of those that the two crystals allow with the difference between the two mixed elements held as given. A relaxation has settled once its forces are under 0.12 eV/Å and the next step promises under 0.03 eV, or once they are under 0.35 eV/Å and two steps have gained under 0.03 eV.", "check_against_measurements": {"summary": "The calculated electron barriers were compared with 84 published values, for cleanly laid metals and a few silicides on 16 semiconductors, and their difference between two semiconductors under one contact was 0.42 eV off (root mean square), or 0.38 eV without two partly finished cases. Diamond, SiC, GaN and ZnO were then set aside, as their barriers had been 0.6 to 1.2 eV off in separate checks of changing the contact, and on the other eleven it was 0.30 eV off, against 0.58 eV for predicting none, with barriers that were 0.16 eV too low on average, and nearly 0.4 eV on ZnS, ZnTe and CdTe. The difference between two contacts on one III–V crystal was worse than predicting none, and so was that between two nitrides or other such compounds on Si or Ge. On Ge, counting a later comparison, six of the seven contacts that were calculated under 0.35 eV measure 0.49 to 0.60. The ordered alloys, InAs, GaSb, AlSb, AlP, BP, BAs, BeTe, CdSe, the polar faces of CdS, compound contacts on any of these but Si and Ge, hole barriers, interface energies and the effect of changing the face are unchecked.", "properties": {"electron barrier": {"bar": "missed, with an error in a change of 0.42 eV, against a bar of 0.40 and 1.50 for predicting no change, once two partly finished cases are counted", "least_change_taken_as_resolved": "0.45 eV"}}, "failed": {"a barrier's change between two contacts on one III–V crystal": "an error in a change of 0.22 eV, against a bar of 0.40 and 0.17 for predicting no change", "a barrier's change between two nitrides or other such compounds on Si or Ge": "an error in a change of 0.36 eV, against a bar of 0.40 and 0.26 for predicting no change"}}, "notes": ["every interface is clean and at 0 K; the search lets the outer 3 to 4 Å of each crystal mix, which for a reactive metal can take up most or all of the contact, as that may be only 11 Å thick", "the search is short and can miss the lowest arrangement, and the barriers have no image lowering or band bending", "the k-mesh is shifted to leave out the zone's centre, so states at a band's very edge aren't sampled; a negative barrier means that the Fermi level lies in the band, and its size is rough", "VASP supplied the band edges' small steps from the k-mesh to the true extrema, and the spin–orbit shift", "the two mixed elements' chemical potentials differ as the energies of formation of AlSb and GaSb do, or as nearly as the contact allows", "AlGaSb₂ is an ordered crystal, which stands for the alloy with equal parts", "a parent compound's calculated gap is 0.2 to 0.4 eV too narrow, so this crystal's is probably narrower than the real alloy's"], "electron_barrier_eV": 0.27, "hole_barrier_eV": 0.58, "hse06_band_gap_eV": 0.85, "interface_energy_J_per_m2": 1.13, "interface_energy_with_no_reservoir_J_per_m2": 1.43, "values_are": "means over the cells", "cells_without_a_result": 0, "barrier_standard_error_eV": 0.1, "barrier_standard_error_is": "from the 0.14 eV by which such a contact's cells usually scatter", "chemical_potentials_against_the_elements_eV": {"Al": -0.3, "Ga": -0.23, "Sb": -0.23, "Ti": -0.65, "Si": -1.08}, "cells": [{"contact_face": "(10-10)", "contact_strains_percent": [4.4, 1.3], "area_angstrom2": 80.4, "formula": "Al19Ga20Sb36Si32Ti57", "electron_barrier_eV": 0.26, "hole_barrier_eV": 0.59, "interface_energy_J_per_m2": 0.98, "k_mesh": [4, 4, 1], "largest_force_eV_per_angstrom": 0.038, "relaxation_settled": true, "thickest_mixed_layer_angstrom": 0.1, "contact_atoms": 89, "contact_atoms_over_3.6_angstrom_from_the_semiconductors": 65, "structure_from_the_learned_potential": {"lattice_angstrom": [[4.358, 6.152, 0.0], [-8.716, 6.152, 0.0], [4.12, 0.2, 44.001]], "species": ["Ti", "Ti", "Ti", "Ti", "Ti", "Ti", "Ti", "Ti", "Si", "Si", "Si", "Si", "Si", "Si", "Si", "Si", "Ti", "Ti", "Ti", "Ti", "Ti", "Ti", "Ti", "Ti", "Ga", "Ga", "Ga", "Ga", "Ga", "Sb", "Sb", "Sb", "Sb", "Sb", "Al", "Al", "Sb", "Al", "Ga", "Sb", "Sb", "Ga", "Ga", "Sb", "Sb", "Al", "Sb", "Al", "Sb", "Al", "Ga", "Sb", "Ga", "Sb", "Ga", "Sb", "Sb", "Al", "Sb", "Al", "Sb", "Al", "Ga", "Sb", "Ga", "Sb", "Ga", "Sb", "Sb", "Al", "Sb", "Al", "Sb", "Al", "Ga", "Sb", "Ga", "Sb", "Ga", "Sb", "Sb", "Sb", "Al", "Sb", "Al", "Al", "Ga", "Ga", "Ga", "Sb", "Sb", "Sb", "Sb", "Sb", "Sb", "Al", "Al", "Ti", "Al", "Al", "Ti", "Ti", "Ti", "Ti", "Ti", "Ti", "Ti", "Ti", "Si", "Si", "Si", "Si", "Si", "Si", "Si", "Si", "Ti", "Ti", "Ti", "Ti", "Ti", "Ti", "Ti", "Ti", "Si", "Si", "Si", "Si", "Ti", "Ti", "Ti", "Ti", "Ti", "Ti", "Ti", "Ti", "Ti", "Ti", "Ti", "Ti", "Si", "Si", "Si", "Si", "Si", "Si", "Si", "Si", "Ti", "Ti", "Ti", "Ti", "Ti", "Ti", "Ti", "Ti", "Si", "Si", "Si", "Si", "Ti", "Ti", "Ti", "Ti"], "cartesian_positions_angstrom": [[-0.492, 6.404, -17.356], [-3.722, 6.482, -17.342], [0.633, 3.382, -17.296], [-4.822, 9.502, -17.285], [-4.288, 3.398, -16.784], [-6.481, 4.892, -16.735], [-2.082, 1.844, -16.74], [0.089, 0.293, -16.711], [2.043, 5.335, -16.406], [-1.888, 4.491, -16.379], [-6.19, 7.534, -16.356], [-2.331, 8.388, -16.343], [0.256, 7.566, -15.174], [-4.519, 5.404, -15.104], [-0.149, 2.305, -14.983], [-4.04, 10.58, -14.951], [0.084, 4.955, -14.696], [2.256, 3.367, -14.624], [-4.263, 7.968, -14.516], [-2.117, 6.401, -14.489], [-1.547, 9.523, -14.171], [2.793, 6.44, -14.177], [-2.695, 3.382, -14.156], [-6.938, 6.401, -14.151], [-0.1, 7.334, -12.782], [-4.303, 5.108, -12.641], [1.579, 4.717, -12.431], [-1.204, 4.702, -12.396], [-4.376, 11.837, -12.205], [-6.085, 8.065, -12.171], [-2.791, 7.943, -12.083], [-2.056, 1.782, -11.857], [0.021, 4.654, -9.885], [-4.377, 4.646, -9.89], [-6.47, 9.257, -9.818], [-2.188, 9.24, -9.782], [-4.323, 10.816, -9.735], [-2.198, 3.138, -9.615], [-4.376, 6.126, -7.66], [-6.516, 7.71, -7.645], [-2.203, 7.671, -7.643], [-0.012, 6.183, -7.631], [-8.679, 6.201, -7.578], [2.191, 7.656, -7.562], [-4.358, 4.62, -5.448], [-2.179, 9.228, -5.448], [-4.358, 10.772, -5.448], [2.179, 3.076, -5.448], [0.0, 4.62, -5.448], [-2.179, 3.076, -5.448], [-4.358, 6.152, -3.269], [-2.179, 7.684, -3.269], [4.358, 6.152, -3.269], [-6.537, 7.684, -3.269], [0.0, 6.152, -3.269], [2.179, 7.684, -3.269], [-4.358, 4.62, -1.09], [-2.179, 9.228, -1.09], [-4.358, 10.772, -1.09], [2.179, 3.076, -1.09], [0.0, 4.62, -1.09], [-2.179, 3.076, -1.09], [-4.358, 6.152, 1.09], [-2.179, 7.684, 1.09], [4.358, 6.152, 1.09], [-6.537, 7.684, 1.09], [0.0, 6.152, 1.09], [2.179, 7.684, 1.09], [-4.358, 4.62, 3.269], [-2.179, 9.228, 3.269], [-4.358, 10.772, 3.269], [2.179, 3.076, 3.269], [0.0, 4.62, 3.269], [-2.179, 3.076, 3.269], [-4.358, 6.152, 5.448], [-2.179, 7.684, 5.448], [4.358, 6.152, 5.448], [-6.537, 7.684, 5.448], [0.0, 6.152, 5.448], [2.179, 7.684, 5.448], [-4.362, 4.536, 7.536], [-4.37, 10.778, 7.622], [-2.214, 9.238, 7.622], [0.001, 4.602, 7.628], [-6.54, 9.238, 7.626], [-2.166, 3.055, 7.637], [-4.236, 6.163, 9.572], [0.008, 6.227, 9.719], [4.303, 6.161, 9.789], [-2.158, 7.749, 9.829], [-6.486, 7.668, 9.852], [-2.192, 1.661, 9.902], [-5.167, 11.007, 11.948], [-4.138, 5.077, 12.004], [-0.366, 4.835, 12.018], [-5.273, 8.228, 12.286], [0.563, 2.184, 12.322], [-6.876, 5.873, 12.415], [-2.28, 2.556, 12.553], [-2.418, 7.828, 12.568], [-0.706, 9.681, 14.033], [0.328, 6.686, 14.041], [-0.686, 0.54, 14.076], [-3.897, 9.712, 14.084], [-2.329, 5.132, 14.32], [-4.502, 6.691, 14.398], [-0.18, 3.58, 14.508], [-6.729, 8.136, 14.615], [2.236, 4.638, 14.884], [-6.877, 5.529, 14.903], [-2.596, 2.522, 14.983], [-2.084, 7.692, 14.992], [-4.265, 4.689, 16.214], [-0.438, 5.56, 16.24], [-4.738, 8.602, 16.286], [0.038, 1.617, 16.313], [-4.524, 11.256, 16.617], [1.998, 6.63, 16.619], [-2.334, 9.717, 16.646], [-0.16, 8.188, 16.647], [-6.148, 6.665, 17.192], [1.462, 3.559, 17.199], [-2.9, 6.62, 17.22], [-1.791, 3.609, 17.218], [2.635, 5.204, 18.763], [-1.724, 8.28, 18.775], [-2.962, 11.171, 18.764], [1.407, 8.084, 18.77], [-4.49, 8.986, 18.773], [-0.14, 5.907, 18.751], [-0.196, 1.23, 18.785], [-4.539, 4.315, 18.741], [1.461, 3.553, 20.34], [-2.894, 6.632, 20.347], [-6.146, 6.668, 20.34], [-1.789, 3.585, 20.346], [2.017, 6.647, 20.898], [-2.342, 9.724, 20.893], [-4.521, 11.262, 20.899], [-0.162, 8.185, 20.901], [0.068, 1.588, 21.274], [-4.295, 4.664, 21.255], [-4.745, 8.631, 21.269], [-0.389, 5.552, 21.259], [2.244, 4.662, 22.624], [-2.115, 7.743, 22.63], [-6.926, 5.555, 22.621], [-2.567, 2.478, 22.632], [-6.694, 8.185, 22.997], [-2.347, 5.108, 22.989], [-0.162, 3.574, 23.002], [-4.52, 6.645, 22.997], [3.644, 6.629, 23.547], [-0.713, 9.709, 23.551], [-3.966, 9.744, 23.555], [0.39, 6.663, 23.544], [0.464, 2.121, 25.119], [-3.907, 5.209, 25.13], [-5.122, 8.084, 25.13], [-0.797, 5.03, 25.113], [-6.657, 5.91, 25.117], [-2.319, 2.833, 25.144], [1.988, 4.308, 25.127], [-2.365, 7.393, 25.138]]}, "structure_relaxed_in_r2scan": {"lattice_angstrom": [[4.358, 6.152, 0.0], [-8.716, 6.152, 0.0], [4.138, 0.186, 44.015]], "species": ["Ti", "Ti", "Ti", "Ti", "Ti", "Ti", "Ti", "Ti", "Si", "Si", "Si", "Si", "Si", "Si", "Si", "Si", "Ti", "Ti", "Ti", "Ti", "Ti", "Ti", "Ti", "Ti", "Ga", "Ga", "Ga", "Ga", "Ga", "Sb", "Sb", "Sb", "Sb", "Sb", "Al", "Al", "Sb", "Al", "Ga", "Sb", "Sb", "Ga", "Ga", "Sb", "Sb", "Al", "Sb", "Al", "Sb", "Al", "Ga", "Sb", "Ga", "Sb", "Ga", "Sb", "Sb", "Al", "Sb", "Al", "Sb", "Al", "Ga", "Sb", "Ga", "Sb", "Ga", "Sb", "Sb", "Al", "Sb", "Al", "Sb", "Al", "Ga", "Sb", "Ga", "Sb", "Ga", "Sb", "Sb", "Sb", "Al", "Sb", "Al", "Al", "Ga", "Ga", "Ga", "Sb", "Sb", "Sb", "Sb", "Sb", "Sb", "Al", "Al", "Ti", "Al", "Al", "Ti", "Ti", "Ti", "Ti", "Ti", "Ti", "Ti", "Ti", "Si", "Si", "Si", "Si", "Si", "Si", "Si", "Si", "Ti", "Ti", "Ti", "Ti", "Ti", "Ti", "Ti", "Ti", "Si", "Si", "Si", "Si", "Ti", "Ti", "Ti", "Ti", "Ti", "Ti", "Ti", "Ti", "Ti", "Ti", "Ti", "Ti", "Si", "Si", "Si", "Si", "Si", "Si", "Si", "Si", "Ti", "Ti", "Ti", "Ti", "Ti", "Ti", "Ti", "Ti", "Si", "Si", "Si", "Si", "Ti", "Ti", "Ti", "Ti"], "cartesian_positions_angstrom": [[-0.495, 6.415, -17.345], [-3.746, 6.499, -17.34], [0.619, 3.389, -17.308], [-4.827, 9.523, -17.299], [-4.304, 3.446, -16.758], [-6.502, 4.921, -16.742], [-2.11, 1.848, -16.734], [0.071, 0.315, -16.702], [2.035, 5.331, -16.416], [-1.895, 4.501, -16.397], [-6.19, 7.568, -16.344], [-2.324, 8.387, -16.345], [0.195, 7.603, -15.169], [-4.568, 5.474, -15.07], [-0.166, 2.344, -14.97], [-4.07, 10.593, -14.95], [0.069, 4.992, -14.751], [2.235, 3.397, -14.545], [-4.265, 8.023, -14.465], [-2.154, 6.391, -14.467], [-1.572, 9.554, -14.198], [2.778, 6.456, -14.201], [-2.735, 3.414, -14.199], [-7.025, 6.456, -14.161], [-0.058, 7.248, -12.809], [-4.377, 4.949, -12.595], [1.498, 4.81, -12.444], [-1.246, 4.664, -12.47], [-4.424, 11.834, -12.208], [-6.115, 8.052, -12.19], [-2.659, 7.973, -12.118], [-2.061, 1.831, -11.899], [0.066, 4.616, -9.897], [-4.353, 4.659, -9.859], [-6.439, 9.191, -9.804], [-2.162, 9.237, -9.786], [-4.321, 10.803, -9.752], [-2.188, 3.126, -9.615], [-4.351, 6.134, -7.638], [-6.506, 7.682, -7.615], [-2.174, 7.668, -7.634], [0.008, 6.154, -7.649], [-8.676, 6.175, -7.594], [2.2, 7.645, -7.558], [-4.358, 4.62, -5.448], [-2.179, 9.228, -5.448], [-4.358, 10.772, -5.448], [2.179, 3.076, -5.448], [0.0, 4.62, -5.448], [-2.179, 3.076, -5.448], [-4.358, 6.152, -3.269], [-2.179, 7.684, -3.269], [4.358, 6.152, -3.269], [-6.537, 7.684, -3.269], [0.0, 6.152, -3.269], [2.179, 7.684, -3.269], [-4.358, 4.62, -1.09], [-2.179, 9.228, -1.09], [-4.358, 10.772, -1.09], [2.179, 3.076, -1.09], [0.0, 4.62, -1.09], [-2.179, 3.076, -1.09], [-4.358, 6.152, 1.09], [-2.179, 7.684, 1.09], [4.358, 6.152, 1.09], [-6.537, 7.684, 1.09], [0.0, 6.152, 1.09], [2.179, 7.684, 1.09], [-4.358, 4.62, 3.269], [-2.179, 9.228, 3.269], [-4.358, 10.772, 3.269], [2.179, 3.076, 3.269], [0.0, 4.62, 3.269], [-2.179, 3.076, 3.269], [-4.358, 6.152, 5.448], [-2.179, 7.684, 5.448], [4.358, 6.152, 5.448], [-6.537, 7.684, 5.448], [0.0, 6.152, 5.448], [2.179, 7.684, 5.448], [-4.321, 4.507, 7.494], [-4.36, 10.803, 7.636], [-2.203, 9.247, 7.622], [0.02, 4.599, 7.624], [-6.518, 9.23, 7.641], [-2.136, 3.03, 7.639], [-4.139, 6.089, 9.536], [0.029, 6.197, 9.738], [4.366, 6.189, 9.827], [-2.116, 7.744, 9.81], [-6.353, 7.571, 9.798], [-2.168, 1.645, 9.914], [-5.21, 11.047, 11.966], [-4.156, 5.147, 12.035], [-0.379, 4.856, 12.066], [-5.35, 8.29, 12.278], [0.489, 2.18, 12.376], [-6.907, 5.936, 12.409], [-2.439, 2.574, 12.526], [-2.396, 8.052, 12.5], [-0.707, 9.708, 14.028], [0.3, 6.713, 14.069], [-0.692, 0.544, 14.12], [-3.899, 9.703, 14.098], [-2.352, 5.16, 14.319], [-4.493, 6.74, 14.374], [-0.22, 3.582, 14.535], [-6.761, 8.13, 14.622], [2.224, 4.642, 14.872], [-6.863, 5.532, 14.893], [-2.638, 2.576, 14.978], [-2.075, 7.703, 14.942], [-4.293, 4.717, 16.219], [-0.46, 5.574, 16.251], [-4.783, 8.631, 16.296], [0.029, 1.645, 16.34], [-4.539, 11.284, 16.623], [1.985, 6.654, 16.614], [-2.349, 9.721, 16.636], [-0.172, 8.207, 16.646], [-6.159, 6.663, 17.182], [1.441, 3.595, 17.204], [-2.918, 6.659, 17.197], [-1.826, 3.631, 17.219], [2.605, 5.21, 18.77], [-1.745, 8.286, 18.777], [-2.957, 11.189, 18.768], [1.402, 8.108, 18.776], [-4.479, 9.023, 18.777], [-0.142, 5.954, 18.759], [-0.225, 1.21, 18.793], [-4.57, 4.303, 18.748], [1.462, 3.574, 20.372], [-2.893, 6.655, 20.377], [-6.16, 6.662, 20.369], [-1.803, 3.579, 20.38], [2.009, 6.66, 20.906], [-2.351, 9.735, 20.901], [-4.53, 11.271, 20.898], [-0.171, 8.195, 20.905], [0.07, 1.602, 21.273], [-4.298, 4.682, 21.252], [-4.763, 8.636, 21.267], [-0.402, 5.555, 21.257], [2.247, 4.677, 22.647], [-2.118, 7.76, 22.656], [-6.944, 5.56, 22.644], [-2.58, 2.48, 22.658], [-6.703, 8.195, 23.018], [-2.351, 5.119, 23.008], [-0.17, 3.583, 23.013], [-4.527, 6.654, 23.009], [3.641, 6.651, 23.542], [-0.716, 9.732, 23.544], [-3.98, 9.74, 23.544], [0.38, 6.659, 23.537], [0.439, 2.129, 25.14], [-3.925, 5.214, 25.142], [-5.115, 8.095, 25.144], [-0.786, 5.044, 25.13], [-6.65, 5.947, 25.133], [-2.315, 2.873, 25.157], [1.963, 4.29, 25.137], [-2.378, 7.371, 25.158]]}}, {"contact_face": "(10-10)", "contact_strains_percent": [-1.7, -4.5], "area_angstrom2": 107.2, "formula": "Al25Ga26Sb48Si48Ti85", "electron_barrier_eV": 0.28, "hole_barrier_eV": 0.57, "interface_energy_J_per_m2": 1.28, "rough_electron_barriers_at_the_semiconductors_upper_and_lower_faces_from_the_field_in_its_middle_eV": [0.2, 0.37], "k_mesh": [4, 2, 1], "largest_force_eV_per_angstrom": 0.099, "relaxation_settled": true, "thickest_mixed_layer_angstrom": 0.8, "contact_atoms": 133, "contact_atoms_over_3.6_angstrom_from_the_semiconductors": 96, "structure_from_the_learned_potential": {"lattice_angstrom": [[8.716, 0.0, 0.0], [0.0, 12.304, 0.0], [0.547, -1.06, 44.518]], "species": ["Ti", "Ti", "Ti", "Ti", "Ti", "Ti", "Ti", "Ti", "Ti", "Ti", "Ti", "Ti", "Si", "Si", "Si", "Si", "Si", "Si", "Si", "Si", "Si", "Si", "Si", "Si", "Ti", "Ti", "Ti", "Ti", "Ti", "Ti", "Ti", "Ti", "Ti", "Ti", "Ti", "Ti", "Ga", "Ga", "Ga", "Ga", "Sb", "Sb", "Ga", "Sb", "Sb", "Ti", "Sb", "Sb", "Al", "Al", "Sb", "Al", "Sb", "Al", "Ga", "Sb", "Ga", "Sb", "Ga", "Sb", "Sb", "Ga", "Sb", "Al", "Sb", "Al", "Sb", "Al", "Sb", "Al", "Ga", "Sb", "Ga", "Sb", "Ga", "Sb", "Ga", "Sb", "Sb", "Al", "Sb", "Al", "Sb", "Al", "Sb", "Al", "Ga", "Sb", "Ga", "Sb", "Ga", "Sb", "Ga", "Sb", "Sb", "Al", "Sb", "Al", "Sb", "Al", "Sb", "Al", "Ga", "Sb", "Ga", "Sb", "Ga", "Sb", "Ga", "Sb", "Sb", "Al", "Sb", "Sb", "Al", "Sb", "Al", "Al", "Ga", "Sb", "Ga", "Ga", "Ga", "Sb", "Sb", "Sb", "Sb", "Sb", "Al", "Ga", "Sb", "Sb", "Al", "Al", "Al", "Al", "Ti", "Ti", "Ti", "Ti", "Ti", "Ti", "Ti", "Ti", "Ti", "Ti", "Ti", "Ti", "Si", "Si", "Si", "Si", "Si", "Si", "Si", "Si", "Si", "Si", "Si", "Si", "Ti", "Ti", "Ti", "Ti", "Ti", "Ti", "Ti", "Ti", "Ti", "Ti", "Ti", "Ti", "Ti", "Ti", "Ti", "Ti", "Ti", "Ti", "Si", "Si", "Si", "Si", "Si", "Si", "Ti", "Ti", "Ti", "Ti", "Ti", "Ti", "Ti", "Ti", "Ti", "Ti", "Ti", "Ti", "Si", "Si", "Si", "Si", "Si", "Si", "Si", "Si", "Si", "Si", "Si", "Si", "Ti", "Ti", "Ti", "Ti", "Ti", "Ti", "Ti", "Ti", "Ti", "Ti", "Ti", "Ti", "Ti", "Ti", "Ti", "Ti", "Ti", "Ti", "Si", "Si", "Si", "Si", "Si", "Si"], "cartesian_positions_angstrom": [[3.314, 2.366, -17.39], [3.341, 5.461, -17.384], [6.251, 1.352, -17.383], [6.23, 10.569, -17.36], [0.41, 6.473, -17.349], [0.459, 9.567, -17.32], [4.794, 8.024, -16.834], [0.428, 1.863, -16.836], [1.879, 12.112, -16.827], [7.689, 3.92, -16.827], [6.232, 5.963, -16.815], [3.346, 10.072, -16.801], [5.159, 3.66, -16.358], [1.493, 4.159, -16.338], [8.073, 11.874, -16.315], [4.404, 0.066, -16.31], [2.276, 7.761, -16.296], [7.318, 8.264, -16.291], [2.308, 1.647, -15.136], [7.276, 2.069, -15.132], [4.309, 6.211, -15.126], [5.257, 9.843, -15.098], [8.101, 5.76, -15.076], [1.489, 10.291, -15.057], [3.329, 3.913, -14.433], [4.787, 1.879, -14.39], [6.236, 12.14, -14.373], [1.867, 5.921, -14.36], [7.721, 10.084, -14.352], [0.452, 8.014, -14.349], [6.199, 4.383, -14.122], [0.4, 0.368, -14.056], [6.226, 7.437, -14.058], [3.353, 8.567, -14.04], [0.45, 3.396, -14.039], [3.361, 11.678, -13.997], [5.289, 10.066, -12.645], [4.416, 5.904, -12.647], [1.348, 10.355, -12.624], [8.189, 5.488, -12.555], [2.469, 1.832, -12.401], [6.964, 2.026, -12.381], [7.626, 11.555, -12.05], [7.611, 8.304, -11.9], [2.096, 7.371, -11.857], [2.116, 4.544, -11.807], [4.369, 10.798, -9.993], [4.37, 4.658, -9.919], [2.128, 9.339, -9.911], [6.59, 3.088, -9.895], [0.07, 4.634, -9.816], [2.265, 2.908, -9.74], [8.632, 10.92, -9.636], [6.541, 9.298, -9.563], [4.42, 12.203, -7.69], [2.17, 7.767, -7.689], [4.287, 6.126, -7.666], [6.49, 1.594, -7.672], [0.056, 6.166, -7.619], [6.523, 7.587, -7.573], [2.245, 1.467, -7.569], [8.679, 0.139, -7.511], [8.716, 10.772, -5.448], [6.537, 9.228, -5.448], [8.716, 4.62, -5.448], [6.537, 3.076, -5.448], [4.358, 10.772, -5.448], [2.179, 9.228, -5.448], [4.358, 4.62, -5.448], [2.179, 3.076, -5.448], [8.716, 0.0, -3.269], [6.537, 7.684, -3.269], [8.716, 6.152, -3.269], [6.537, 1.532, -3.269], [4.358, 0.0, -3.269], [2.179, 7.684, -3.269], [4.358, 6.152, -3.269], [2.179, 1.532, -3.269], [8.716, 10.772, -1.09], [6.537, 9.228, -1.09], [8.716, 4.62, -1.09], [6.537, 3.076, -1.09], [4.358, 10.772, -1.09], [2.179, 9.228, -1.09], [4.358, 4.62, -1.09], [2.179, 3.076, -1.09], [8.716, 0.0, 1.09], [6.537, 7.684, 1.09], [8.716, 6.152, 1.09], [6.537, 1.532, 1.09], [4.358, 0.0, 1.09], [2.179, 7.684, 1.09], [4.358, 6.152, 1.09], [2.179, 1.532, 1.09], [8.716, 10.772, 3.269], [6.537, 9.228, 3.269], [8.716, 4.62, 3.269], [6.537, 3.076, 3.269], [4.358, 10.772, 3.269], [2.179, 9.228, 3.269], [4.358, 4.62, 3.269], [2.179, 3.076, 3.269], [8.716, 0.0, 5.448], [6.537, 7.684, 5.448], [8.716, 6.152, 5.448], [6.537, 1.532, 5.448], [4.358, 0.0, 5.448], [2.179, 7.684, 5.448], [4.358, 6.152, 5.448], [2.179, 1.532, 5.448], [4.351, 4.479, 7.521], [6.529, 9.361, 7.525], [8.708, 4.609, 7.601], [0.05, 10.768, 7.629], [6.581, 3.042, 7.632], [4.312, 10.788, 7.659], [2.139, 3.005, 7.675], [2.194, 9.163, 7.688], [4.34, 6.236, 9.432], [6.426, 7.845, 9.685], [8.634, 6.218, 9.714], [0.121, 12.227, 9.833], [4.388, 12.276, 9.87], [6.523, 1.572, 9.873], [2.146, 7.663, 9.959], [2.236, 1.601, 9.966], [8.43, 4.414, 11.806], [5.162, 5.24, 11.848], [8.284, 1.468, 12.036], [5.287, 8.474, 12.049], [0.153, 10.99, 12.349], [4.678, 11.261, 12.368], [1.991, 2.772, 12.546], [5.809, 2.532, 12.593], [2.93, 6.996, 12.592], [7.706, 7.204, 12.632], [6.793, 9.554, 14.026], [3.866, 4.346, 14.023], [0.978, 5.442, 14.028], [0.996, 8.547, 14.037], [6.805, 0.278, 14.063], [3.843, 1.253, 14.116], [6.791, 4.903, 14.291], [5.352, 6.975, 14.316], [2.431, 11.07, 14.352], [8.208, 2.822, 14.349], [3.878, 9.03, 14.364], [0.964, 0.786, 14.398], [1.962, 3.085, 15.042], [2.88, 6.733, 15.042], [5.728, 2.647, 15.056], [7.832, 7.171, 15.06], [8.677, 10.837, 15.12], [4.917, 11.247, 15.13], [4.957, 5.149, 16.262], [8.612, 4.662, 16.273], [5.718, 8.762, 16.293], [2.046, 9.266, 16.305], [7.855, 1.047, 16.325], [2.8, 0.536, 16.34], [3.861, 2.849, 16.782], [0.99, 6.96, 16.78], [2.426, 4.906, 16.787], [5.331, 0.806, 16.807], [6.791, 11.055, 16.82], [8.238, 8.998, 16.813], [6.807, 6.452, 17.313], [6.761, 3.359, 17.317], [3.864, 7.454, 17.318], [0.991, 2.359, 17.33], [3.896, 10.539, 17.376], [0.953, 11.56, 17.38], [3.041, 0.723, 18.945], [5.944, 8.911, 18.928], [0.128, 4.818, 18.918], [4.726, 4.995, 18.914], [7.621, 0.892, 18.939], [1.813, 9.082, 18.935], [5.188, 2.256, 18.959], [8.092, 10.44, 18.98], [2.287, 6.345, 18.955], [2.566, 3.469, 18.959], [5.474, 11.666, 18.977], [8.38, 7.551, 18.96], [6.817, 6.461, 20.615], [1.005, 2.36, 20.612], [3.908, 10.563, 20.622], [6.754, 3.348, 20.611], [0.943, 11.545, 20.624], [3.847, 7.447, 20.612], [2.427, 4.906, 21.13], [5.331, 0.807, 21.134], [8.236, 9.0, 21.138], [3.877, 2.856, 21.132], [6.784, 11.056, 21.148], [0.974, 6.953, 21.133], [4.935, 5.14, 21.532], [7.84, 1.04, 21.54], [2.028, 9.236, 21.543], [8.636, 4.668, 21.533], [2.824, 0.568, 21.544], [5.727, 8.77, 21.538], [7.841, 7.189, 22.96], [2.029, 3.088, 22.951], [4.93, 11.293, 22.959], [5.729, 2.622, 22.95], [8.634, 10.819, 22.962], [2.824, 6.722, 22.957], [6.785, 4.906, 23.356], [0.972, 0.802, 23.357], [3.879, 9.005, 23.364], [5.333, 6.956, 23.361], [8.239, 2.857, 23.361], [2.424, 11.051, 23.366], [3.912, 4.413, 23.875], [6.815, 0.31, 23.877], [1.006, 8.509, 23.887], [0.944, 5.397, 23.878], [3.849, 1.298, 23.879], [6.752, 9.5, 23.881], [5.95, 2.773, 25.55], [0.134, 10.964, 25.57], [3.036, 6.871, 25.573], [7.635, 7.047, 25.576], [1.806, 2.94, 25.557], [4.717, 11.138, 25.569], [8.097, 4.306, 25.531], [2.283, 0.189, 25.523], [5.191, 8.402, 25.532], [5.478, 5.516, 25.526], [8.376, 1.413, 25.524], [2.569, 9.604, 25.541]]}, "structure_relaxed_in_r2scan": {"lattice_angstrom": [[8.716, 0.0, 0.0], [0.0, 12.304, 0.0], [0.551, -1.06, 44.518]], "species": ["Ti", "Ti", "Ti", "Ti", "Ti", "Ti", "Ti", "Ti", "Ti", "Ti", "Ti", "Ti", "Si", "Si", "Si", "Si", "Si", "Si", "Si", "Si", "Si", "Si", "Si", "Si", "Ti", "Ti", "Ti", "Ti", "Ti", "Ti", "Ti", "Ti", "Ti", "Ti", "Ti", "Ti", "Ga", "Ga", "Ga", "Ga", "Sb", "Sb", "Ga", "Sb", "Sb", "Ti", "Sb", "Sb", "Al", "Al", "Sb", "Al", "Sb", "Al", "Ga", "Sb", "Ga", "Sb", "Ga", "Sb", "Sb", "Ga", "Sb", "Al", "Sb", "Al", "Sb", "Al", "Sb", "Al", "Ga", "Sb", "Ga", "Sb", "Ga", "Sb", "Ga", "Sb", "Sb", "Al", "Sb", "Al", "Sb", "Al", "Sb", "Al", "Ga", "Sb", "Ga", "Sb", "Ga", "Sb", "Ga", "Sb", "Sb", "Al", "Sb", "Al", "Sb", "Al", "Sb", "Al", "Ga", "Sb", "Ga", "Sb", "Ga", "Sb", "Ga", "Sb", "Sb", "Al", "Sb", "Sb", "Al", "Sb", "Al", "Al", "Ga", "Sb", "Ga", "Ga", "Ga", "Sb", "Sb", "Sb", "Sb", "Sb", "Al", "Ga", "Sb", "Sb", "Al", "Al", "Al", "Al", "Ti", "Ti", "Ti", "Ti", "Ti", "Ti", "Ti", "Ti", "Ti", "Ti", "Ti", "Ti", "Si", "Si", "Si", "Si", "Si", "Si", "Si", "Si", "Si", "Si", "Si", "Si", "Ti", "Ti", "Ti", "Ti", "Ti", "Ti", "Ti", "Ti", "Ti", "Ti", "Ti", "Ti", "Ti", "Ti", "Ti", "Ti", "Ti", "Ti", "Si", "Si", "Si", "Si", "Si", "Si", "Ti", "Ti", "Ti", "Ti", "Ti", "Ti", "Ti", "Ti", "Ti", "Ti", "Ti", "Ti", "Si", "Si", "Si", "Si", "Si", "Si", "Si", "Si", "Si", "Si", "Si", "Si", "Ti", "Ti", "Ti", "Ti", "Ti", "Ti", "Ti", "Ti", "Ti", "Ti", "Ti", "Ti", "Ti", "Ti", "Ti", "Ti", "Ti", "Ti", "Si", "Si", "Si", "Si", "Si", "Si"], "cartesian_positions_angstrom": [[3.321, 2.38, -17.413], [3.321, 5.443, -17.399], [6.232, 1.342, -17.422], [6.228, 10.583, -17.37], [0.409, 6.493, -17.365], [0.436, 9.55, -17.334], [4.785, 8.021, -16.832], [0.42, 1.862, -16.836], [1.87, 12.114, -16.832], [7.68, 3.92, -16.815], [6.216, 5.955, -16.808], [3.348, 10.076, -16.78], [5.155, 3.65, -16.368], [1.476, 4.157, -16.359], [8.064, 11.883, -16.331], [4.392, 0.084, -16.326], [2.278, 7.757, -16.308], [7.293, 8.256, -16.306], [2.318, 1.646, -15.157], [7.26, 2.046, -15.154], [4.285, 6.215, -15.135], [5.275, 9.821, -15.096], [8.096, 5.785, -15.083], [1.457, 10.287, -15.079], [3.309, 3.917, -14.474], [4.779, 1.892, -14.367], [6.226, 12.144, -14.405], [1.862, 5.925, -14.374], [7.713, 10.075, -14.37], [0.442, 8.016, -14.354], [6.197, 4.398, -14.162], [0.399, 0.383, -14.074], [6.206, 7.418, -14.066], [3.34, 8.571, -14.054], [0.452, 3.375, -14.068], [3.331, 11.663, -14.055], [5.267, 10.141, -12.65], [4.376, 5.881, -12.661], [1.384, 10.397, -12.652], [8.213, 5.395, -12.576], [2.448, 1.809, -12.44], [6.953, 2.04, -12.419], [7.667, 11.502, -12.072], [7.571, 8.313, -11.917], [2.041, 7.37, -11.855], [2.092, 4.512, -11.857], [4.405, 10.798, -9.975], [4.374, 4.71, -9.936], [2.19, 9.309, -9.865], [6.566, 3.099, -9.902], [0.042, 4.642, -9.81], [2.26, 2.964, -9.706], [8.672, 10.883, -9.632], [6.566, 9.278, -9.539], [4.442, 12.193, -7.686], [2.18, 7.737, -7.665], [4.3, 6.117, -7.661], [6.502, 1.587, -7.674], [0.06, 6.154, -7.619], [6.531, 7.57, -7.554], [2.272, 1.461, -7.568], [8.706, 0.138, -7.521], [8.716, 10.772, -5.448], [6.537, 9.228, -5.448], [8.716, 4.62, -5.448], [6.537, 3.076, -5.448], [4.358, 10.772, -5.448], [2.179, 9.228, -5.448], [4.358, 4.62, -5.448], [2.179, 3.076, -5.448], [8.716, 0.0, -3.269], [6.537, 7.684, -3.269], [8.716, 6.152, -3.269], [6.537, 1.532, -3.269], [4.358, 0.0, -3.269], [2.179, 7.684, -3.269], [4.358, 6.152, -3.269], [2.179, 1.532, -3.269], [8.716, 10.772, -1.09], [6.537, 9.228, -1.09], [8.716, 4.62, -1.09], [6.537, 3.076, -1.09], [4.358, 10.772, -1.09], [2.179, 9.228, -1.09], [4.358, 4.62, -1.09], [2.179, 3.076, -1.09], [8.716, 0.0, 1.09], [6.537, 7.684, 1.09], [8.716, 6.152, 1.09], [6.537, 1.532, 1.09], [4.358, 0.0, 1.09], [2.179, 7.684, 1.09], [4.358, 6.152, 1.09], [2.179, 1.532, 1.09], [8.716, 10.772, 3.269], [6.537, 9.228, 3.269], [8.716, 4.62, 3.269], [6.537, 3.076, 3.269], [4.358, 10.772, 3.269], [2.179, 9.228, 3.269], [4.358, 4.62, 3.269], [2.179, 3.076, 3.269], [8.716, 0.0, 5.448], [6.537, 7.684, 5.448], [8.716, 6.152, 5.448], [6.537, 1.532, 5.448], [4.358, 0.0, 5.448], [2.179, 7.684, 5.448], [4.358, 6.152, 5.448], [2.179, 1.532, 5.448], [4.352, 4.472, 7.508], [6.543, 9.362, 7.528], [8.709, 4.605, 7.592], [0.06, 10.776, 7.615], [6.579, 3.036, 7.636], [4.318, 10.8, 7.653], [2.135, 3.002, 7.678], [2.207, 9.16, 7.686], [4.39, 6.218, 9.415], [6.456, 7.835, 9.689], [8.671, 6.191, 9.714], [0.098, 12.183, 9.861], [4.35, 12.246, 9.898], [6.483, 1.574, 9.881], [2.195, 7.638, 9.932], [2.202, 1.606, 9.966], [8.403, 4.385, 11.83], [5.158, 5.296, 11.896], [8.302, 1.467, 12.032], [5.334, 8.446, 12.092], [0.134, 10.98, 12.404], [4.654, 11.272, 12.41], [2.027, 2.751, 12.547], [5.764, 2.525, 12.561], [2.891, 7.104, 12.59], [7.742, 7.211, 12.656], [6.802, 9.58, 14.054], [3.857, 4.346, 14.042], [0.972, 5.464, 14.038], [0.972, 8.546, 14.103], [6.797, 0.271, 14.08], [3.849, 1.273, 14.158], [6.788, 4.916, 14.33], [5.34, 6.981, 14.349], [2.426, 11.078, 14.328], [8.214, 2.835, 14.348], [3.864, 9.052, 14.4], [0.982, 0.781, 14.417], [1.942, 3.102, 15.048], [2.896, 6.726, 15.044], [5.739, 2.67, 15.05], [7.802, 7.183, 15.078], [8.691, 10.848, 15.153], [4.921, 11.238, 15.141], [4.938, 5.151, 16.291], [8.625, 4.663, 16.292], [5.717, 8.78, 16.311], [2.036, 9.292, 16.331], [7.859, 1.049, 16.326], [2.803, 0.531, 16.355], [3.855, 2.848, 16.776], [0.993, 6.971, 16.768], [2.424, 4.912, 16.794], [5.334, 0.814, 16.803], [6.794, 11.065, 16.833], [8.235, 9.007, 16.83], [6.79, 6.44, 17.33], [6.768, 3.376, 17.33], [3.867, 7.475, 17.333], [0.984, 2.351, 17.343], [3.884, 10.541, 17.4], [0.968, 11.579, 17.418], [3.061, 0.739, 18.954], [5.957, 8.924, 18.936], [0.147, 4.831, 18.926], [4.704, 4.986, 18.926], [7.604, 0.892, 18.938], [1.795, 9.076, 18.947], [5.196, 2.267, 18.958], [8.099, 10.45, 18.989], [2.291, 6.355, 18.956], [2.56, 3.466, 18.959], [5.466, 11.669, 18.98], [8.373, 7.544, 18.963], [6.817, 6.463, 20.625], [1.009, 2.36, 20.615], [3.909, 10.566, 20.632], [6.751, 3.353, 20.621], [0.938, 11.55, 20.637], [3.842, 7.451, 20.622], [2.427, 4.908, 21.123], [5.331, 0.81, 21.129], [8.234, 9.002, 21.134], [3.875, 2.858, 21.124], [6.782, 11.059, 21.144], [0.974, 6.955, 21.127], [4.932, 5.142, 21.531], [7.839, 1.043, 21.532], [2.026, 9.236, 21.543], [8.637, 4.672, 21.53], [2.825, 0.572, 21.541], [5.726, 8.773, 21.536], [7.838, 7.189, 22.967], [2.027, 3.09, 22.956], [4.928, 11.296, 22.967], [5.728, 2.627, 22.956], [8.634, 10.819, 22.97], [2.824, 6.723, 22.965], [6.783, 4.908, 23.367], [0.972, 0.805, 23.361], [3.878, 9.007, 23.374], [5.331, 6.957, 23.371], [8.237, 2.859, 23.367], [2.423, 11.053, 23.373], [3.914, 4.413, 23.869], [6.818, 0.314, 23.867], [1.004, 8.51, 23.88], [0.94, 5.398, 23.87], [3.845, 1.3, 23.872], [6.744, 9.503, 23.876], [5.967, 2.785, 25.545], [0.149, 10.976, 25.567], [3.053, 6.881, 25.571], [7.612, 7.034, 25.574], [1.789, 2.935, 25.55], [4.697, 11.128, 25.567], [8.104, 4.312, 25.535], [2.288, 0.197, 25.521], [5.193, 8.408, 25.539], [5.468, 5.51, 25.53], [8.372, 1.414, 25.523], [2.562, 9.595, 25.543]]}}], "notes_on_the_results": {"notes": ["the search could add or remove atoms at the chemical potentials given, as if from a reservoir, and the interface energy includes what that gained; had the two crystals been their only source, with pure elements left over or the alloy's proportions shifted, the same cells would give 1.43 J/m², or less if those elements reacted in turn"]}, "run_times": ["structure search with the learned potential PET-MAD, 2 runs (164 to 232 atoms): 794 to 804 s each on 16 vCPUs (Intel Xeon).", "r²SCAN relaxation in our DFT code (164 atoms): 324 s on 16 vCPUs (Intel Xeon).", "r²SCAN single point in our DFT code (164 atoms): 359 s on 60 vCPUs (AMD EPYC).", "r²SCAN relaxation in our DFT code (232 atoms): 221 s on 60 vCPUs (AMD EPYC).", "r²SCAN single point in our DFT code (232 atoms): 142 s on 60 vCPUs (AMD EPYC)."]}